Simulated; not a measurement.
{"formula": "Hf2TiO6", "space_group": "P4_2/mnm", "property": "spin–orbit splittings at the band edges", "method": {"name": "r²SCAN with spin–orbit coupling", "program": "dft", "known_error": "In our tests on 11 semiconductors with no atom heavier than tellurium, r²SCAN's split-off energies were typically 5% under the measured ones (in Carrier and Wei, arXiv:cond-mat/0403409), while its gaps are usually too narrow, and its spin splittings have had only one test against measurement (Sakano et al., arXiv:1205.3005)."}, "notes": ["The bands, and so the gap, were made self-consistent with spin–orbit coupling, with no atom moved.", "The crystal has an inversion, which with time reversal keeps every level twofold, so no band's spins are split.", "Coordinates of k are in the reciprocal axes of the conventional cell.", "The remaining notes are on the crystal's structure and ground state.", "In a wide-gap oxide of Ti, V, Nb, Ta, Mo or W, the gap in r²SCAN is typically 0 to 15% below the measured edge of absorption, by our tests."], "structure": {"cell": {"a": 4.756, "c": 9.4}, "sites": [["Hf", "4e", 0, 0, 0.3328], ["Ti", "2a", 0, 0, 0], ["O", "4f", 0.2956, 0.2956, 0], ["O", "8j", 0.3089, 0.3089, 0.3411]], "relaxed_in": "r²SCAN", "starting_structure": "a calculated one from the Alexandria database"}, "values": {"r²SCAN_gap_without_the_coupling_eV": 3.07, "r²SCAN_gap_with_the_coupling_eV": 3.07, "valence_top_at": "Γ", "conduction_bottom_at": "near k = (0.24, 0, 0)", "valence_spin_splitting_meV": 0, "valence_spin_splitting_coefficient_α_eV_Å": 0, "conduction_spin_splitting_meV": 0, "conduction_spin_splitting_coefficient_α_eV_Å": 0}, "ground_state": {"method": "r²SCAN", "program": "dft", "energy_above_hull_meV_per_atom": 50, "magnetic_order": "none"}, "notes_on_the_results": {"notes": ["Without the coupling, neither edge is a threefold level that lies clear of the other bands, so no split-off energy is given."]}, "run_times": {"this_property": ["r²SCAN+SOC single point with band energies (18 atoms, 75 k-points, with a search for the band edges): 2.2 min on 16 vCPUs (AMD EPYC)."]}}